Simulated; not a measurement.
{"formula": "SrLa3In2", "space_group": "Pmm2", "property": "relaxed structure and formation energy", "method": {"name": "r²SCAN", "program": "dft", "known_error": "On alloys and other crystals with few anions or none in our tests, it missed measured formation enthalpies by 0.05 eV per atom and volumes by 1.5% on average. Its competing phases and elements may have used one too. Put on one zero, their energies agreed within 0.13 meV per atom in nine of ten, but about one magnetic run in fifty ended in another state."}, "notes": ["A learned potential took the relaxation's first steps, and DFT finished it. No distortion of lower symmetry was looked for, except any that an order of spins or orbitals brings, so the crystal may be unstable against one.", "The hull is built from a list of measured and predicted phases of these elements, in the same method. Most of those were relaxed by a learned potential and then loosely by DFT, which in a few left the potential's cell as it was.", "The states at the Fermi level are averaged over about 0.1 eV.", "A label such as La1 counts that element's sites, in the structure's order.", "The crystal's relaxation began in space group Pmc2_1 with 12 atoms in the primitive cell, and didn't keep that symmetry.", "r²SCAN can give a metal moments that are too large, or that the real one lacks, and can choose the wrong order."], "values": {"formation_energy_eV_per_atom": -0.494, "energy_above_hull_meV_per_atom": 4, "cohesive_energy_eV_per_atom": 3.56, "band_gap_eV": 0.0, "states_at_fermi_level_per_eV_per_atom": 0.46, "unenhanced_sommerfeld_coefficient_mJ_per_K2_per_mol_of_atoms": 1.07, "density_g_per_cm3": 5.98, "volume_Å3_per_atom": 33.95, "magnetic_order": "ferromagnetic", "kind_of_order_is_decided_in_this_method": true, "net_moment_μB_per_formula_unit": 1.0, "dimensions_of_bonding": 3, "is_polar": true, "nearest_neighbours_Å": {"La–In": 3.23, "La–La": 3.29, "Sr–Sr": 3.59}, "neighbours": {"Sr": "2 Sr at 3.59 and 3.63 Å, 6 In at 3.74 to 3.78 Å and 6 La (2 at 3.74, 1 at 3.77 and 3 at 3.80 Å)", "La1 and La2": "5 In at 3.23 to 3.61 Å, 4 La at 3.70 to 3.79 Å and 2 Sr at 3.77 to 3.80 Å", "La3 and La4": "5 In at 3.25 to 3.61 Å, 2 La at 3.67 to 3.79 Å and 4 Sr at 3.74 to 3.80 Å", "La5": "8 La at 3.29 to 3.93 Å and 6 In at 3.66 to 3.85 Å", "In1": "9 La at 3.23 to 3.85 Å and 2 Sr at 3.77 Å", "In2": "9 La at 3.30 to 3.66 Å and 2 Sr at 3.75 Å", "In3": "7 La at 3.34 to 3.82 Å and 4 Sr at 3.74 Å", "In4": "7 La at 3.28 to 3.70 Å and 4 Sr at 3.78 Å"}, "lowest_mixture_of_other_formulas": [{"formula": "SrLaIn", "space_group": "Pnma", "share_of_atoms": 0.5, "formation_energy_eV_per_atom": -0.5, "structure_is_from": "OQMD"}, {"formula": "La5In3", "space_group": "I4/mcm", "share_of_atoms": 0.333, "formation_energy_eV_per_atom": -0.547, "structure_is_by_analogy": true}, {"formula": "La3In", "space_group": "P6_3/mmc", "share_of_atoms": 0.167, "formation_energy_eV_per_atom": -0.392, "structure_is_by_analogy": true}], "energy_above_that_mixture_meV_per_atom": 4}, "structure": {"cell": {"a": 5.704, "b": 7.221, "c": 9.891}, "sites": [["Sr", "2g", 0, 0.2485, 0], ["La", "1a", 0, 0, 0.3382], ["La", "1b", 0, 0.5, 0.6655], ["La", "1c", 0.5, 0, 0.8219], ["La", "1d", 0.5, 0.5, 0.1621], ["La", "2h", 0.5, 0.2724, 0.494], ["In", "1a", 0, 0, 0.665], ["In", "1b", 0, 0.5, 0.3316], ["In", "1c", 0.5, 0, 0.1634], ["In", "1d", 0.5, 0.5, 0.829]], "relaxed_in": "r²SCAN", "before_relaxation": {"source": "a calculated one from the Alexandria database", "space_group": "Pmc2_1", "cell": {"a": 5.677, "b": 9.886, "c": 7.22}, "sites": [["Sr", "2a", 0, 0.013, 0], ["La", "2a", 0, 0.3374, 0.266], ["La", "2b", 0.5, 0.1709, 0.7376], ["La", "2b", 0.5, 0.4868, 0.0019], ["In", "2a", 0, 0.335, 0.7546], ["In", "2b", 0.5, 0.1663, 0.2478]]}}, "notes_on_the_results": {"notes": ["The formation energy is relative to fcc Sr (ferromagnetic in r²SCAN, unlike the real metal; the moments lower it by about 8 meV per atom), double hcp La and tetragonal In.", "The La₃In in the mixture lies 6 meV per atom below a measured form, which is in space group Pm-3m (COD 1538828).", "Another structure of this formula, one from Alexandria in space group Pmc2_1, lies 7 meV per atom above the crystal."]}, "run_times": {"relaxation_and_ground_state": ["The learned potential PET-MAD, first guess at the structure, which DFT may not use (12 atoms): 16 s on 4 vCPUs (AMD EPYC).", "r²SCAN single point, 2 runs (12 atoms): 41 s (120 k-points, light settings) and 48 s (24 k-points, spin-polarised) on 4 vCPUs (AMD EPYC).", "r²SCAN single point, 18 runs (spin-polarised): from 35 s (12 atoms, 150 k-points, light settings) to 2.7 min (48 atoms, 32 k-points, light settings) on 16 vCPUs (AMD EPYC), summing to 16 min.", "r²SCAN relaxation, 9 runs (spin-polarised): from 52 s (12 atoms, 96 k-points, 2 steps) to 5.3 min (24 atoms, 48 k-points, 10 steps) on 16 vCPUs (AMD EPYC), summing to 24 min.", "r²SCAN single point (12 atoms, 120 k-points, spin-polarised, light settings): 2.1 min on 16 vCPUs (AMD EPYC).", "r²SCAN single point with band energies (12 atoms, 224 k-points, bands at 178 k-points, spin-polarised): 2.2 min on 16 vCPUs (AMD EPYC).", "Together these used 12 vCPU-hours."]}}